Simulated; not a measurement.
{"property": "capture of carriers at a defect's level", "host": "4H-SiC", "formula": "SiC", "space_group": "P6_3mc", "defect": "an interstitial Fe", "symbol": "Fe_i", "level": "(0/-1)", "series": ["Capture at the levels of Fe_i in 4H-SiC", "Capture at the (0/-1) level of Fe_i in 4H-SiC, alone and with a neighbouring defect", "Capture at the (0/-1) level of interstitials in 4H-SiC", "Capture at the (0/-1) level of interstitial Fe, in several hosts"], "method": "Every value is calculated by DFT, and not measured, in our plane-wave PAW DFT code. Each is under its method's name: the screened hybrid HSE06; DD-r²SCAN, which is r²SCAN with a share of 1/ε∞ = 0.151 of unscreened exact exchange; the middle-range hybrid HISS; or plain r²SCAN, whose gap is too narrow. The cell has 160 sites, on r²SCAN's lattice, with a shifted 2×2×2 k-mesh and smooth cutoffs centred on 390 eV (HSE06 and HISS) and 510 eV (DD-r²SCAN and r²SCAN). Each charge's start came from a search of many sites, shapes and spins in r²SCAN and HSE06. HSE06 relaxed those starts. To find two states that a downhill path joins, one charge's structure is then given the other charge and relaxed. Each method relaxed both states at those spins, and followed each along the line through the minima, with closed shells kept unpolarised. Lower electronic states were searched for at both minima's structures, and not at the other points. The points take a looser SCF tolerance than the default, which moved a test's energy by under 0.2 meV. Where the carrier leaves its orbital on the defect, the difference of the two curves is extended as a straight line. Levels have Kumagai and Oba's correction (Phys. Rev. B 89, 195205), and count from that method's own band edges. The ions beyond the cell are added, as a second vibration that a point charge displaces, to the relaxation energies, Huang–Rhys factors, light, barriers and cross-sections. Cross-sections follow Alkauskas, Yan and Van de Walle (Phys. Rev. B 90, 075202), on each method's anharmonic curves. All take HSE06's electron–phonon coupling with the bands within 26 meV of the edge, uncorrected for the cell's charge, and a point charge's Sommerfeld factor at HSE06's harmonic mean mass. That analysis is by our own code. There is no spin–orbit coupling, dispersion term, vibrational entropy or narrowing of the gap by vibrations.", "lab_check": {"result": "This kind missed most of the marks that were set before it was compared with measurements. Only its levels passed. The figures are HSE06's, mostly for Si, Ge and GaN, and no gate oxide or silicon nitride was checked.", "levels": "Passed in HSE06 and DD-r²SCAN, and missed in the other two. 55 of 57 were found, and missed by 0.13 eV on average (10% of the gap), and by up to 0.67. DD-r²SCAN's missed by 0.13, HISS's by 0.18 and r²SCAN's by 0.28. Differences within a host missed by 0.14 eV, which is 90% of their mean size, though those over 0.2 eV had the right sign in 93% of pairs. The only three in oxides (Ga₂O₃ and ZnO) were all about 0.4 eV too shallow (34 to 71% of their depth). HSE06's gaps of GaN and AlN are 8% too narrow, and the other hybrids' 5 to 16% too wide. Oxides' gaps may be further off.", "relaxation_energies": "Missed. 20 were too large by 0.17 eV on average (53% of the measured mean), as an offset and not a factor, and the other hybrids' were larger still. In GaN about 0.07 eV of that comes from how the measured ones are defined. Changes within a host were good to 28%, and those over 0.1 eV had the right sign in 96% of pairs. Ten phonon energies were 37% too low, largely as they leave out the ions beyond the cell.", "light": "Missed. All 16 energies were too low, by 0.45 eV on average (17%; DD-r²SCAN's missed by 12% and HISS's by 11%) and by up to 1.3 in ZnO, though changes over 0.2 eV within a host all had the right sign. Ten widths in GaN were within 11% on average, but their order was unreliable.", "cross_sections": "Missed badly. 30 of 44 got a value. The 16 that release under three times their relaxation energy were off by a median factor of 10, and by up to 10⁵. The other 14 were off by a median factor of about 6,000, and by up to 10¹⁰ or more, nearly all too low, as were all 7 at attractive centres.", "barriers": "Missed. The cross-sections' own had a value for only 11, which missed by 0.02 eV on average, or as much as their size. Of the 16 classical barriers on the curves, 8 were under 0.1 eV, and the rest were 0.12 to 2.3 eV. So a high barrier or a small cross-section here doesn't show that the real capture is slow."}, "known_error": "A random sample, of 69 levels of 25 defects, was repeated in HSE06 in a cell about twice as large, at one k-point. In gaps over 2 eV the levels moved by 0.3% of the gap on average, the relaxation energies by 1.5% of their mean and the barriers by 5% of theirs. In narrower gaps those were 1.3%, 7% and 27%, the last mostly in a few cases. Cross-sections typically moved under twofold, but at worst by over 10⁵ (in Ge). By the later, fuller set of those repeats, about one in nine distances between the minima, and one in seven Huang–Rhys factors, moved by 10% or more. Searching 26 crossings in all coordinates changed their barriers by about 20% of their mean, and lowered 5 by over 0.1 eV. In a small cell, VASP's HSE06 repeated 172 sums of the two relaxation energies to 0.3% of their mean in the wider gaps, and to 0.5% in the narrower. In one more it ended in another electronic state, and was 55% higher. A barrier that rests on an extended curve is rough. Searching 47 defects again, with three times the random moves, found a state that was over 0.1 eV lower at 5 of their 154 stable charges (3%), all in oxides.", "definitions": "Q is the mass-weighted distance along the straight line from the higher charge's minimum (x = 0) to the lower's (x = 1). A charge's relaxation energy is its energy at the other's structure above its own minimum. Its phonon energy is from the cell's curvature along Q about that minimum, and its Huang–Rhys factor counts the phonons in its relaxation. A barrier on the curves is the least classical energy at which the two states meet, with the carrier at its band's edge. Tunnelling or a crossing off the line can make a real activation energy far lower, and a repulsive centre's field adds to it. Marcus's is (released − λ)²/4λ, for the mean relaxation energy λ, where the two are within twofold. A capture is inverted if it releases more than the final charge's relaxation energy. Light's energies are vertical ones, between the level and that band's edge. They're given where they lie in the gap and both charges keep the carrier on the defect, and don't show that it glows. A width is at half height, for a Gaussian. It takes one vibration along the line for all those in the cell, and so is narrower than they would give wherever soft and stiff ones both take part. A cross-section is for direct capture by many phonons alone, into one final structure, and is the coefficient over √(3kT/m), with the density-of-states mass. It leaves out capture through excited or hydrogen-like states, other vibrations, Auger capture and light, so a real one can be far larger. The carrier is taken to be in its band, though many oxides trap holes by themselves. A host's atom between the sites, with an empty site beside it, has sometimes just swung aside by about 1 Å, with its bonds whole. A small v is a vacancy.", "band_gap_eV": {"HSE06": 3.14, "DD-r²SCAN": 3.5, "HISS": 3.68, "r²SCAN": 2.61}, "level_above_valence_band_eV": {"HSE06": 2.63, "DD-r²SCAN": 2.8, "HISS": 3.15, "r²SCAN": 2.01}, "distance_between_the_minima_u½Å": {"HSE06": 1.57, "DD-r²SCAN": 1.43, "HISS": 1.61, "r²SCAN": 1.37}, "longest_move_of_an_atom_Å": {"HSE06": 0.16, "DD-r²SCAN": 0.14, "HISS": 0.17, "r²SCAN": 0.14}, "part_of_each_relaxation_energy_from_ions_beyond_the_cell_eV": 0.09, "states": [{"charge": 0, "net_spin_μB": 2, "structure_in_HSE06": "One Fe lies between the sites, with 4 C at 1.83 to 2.05 Å and 6 Si at 2.21 to 2.33 Å.", "relaxation_energy_eV": {"HSE06": 0.43, "DD-r²SCAN": 0.43, "HISS": 0.46, "r²SCAN": 0.38}, "phonon_energy_meV": {"HSE06": 38, "DD-r²SCAN": 40, "HISS": 39, "r²SCAN": 39}, "Huang_Rhys_factor": {"HSE06": 9.6, "DD-r²SCAN": 9.2, "HISS": 10.0, "r²SCAN": 8.3}}, {"charge": -1, "net_spin_μB": 1, "structure_in_HSE06": "One Fe lies between the sites, with 4 C at 2.00 to 2.02 Å and 6 Si at 2.20 to 2.26 Å.", "relaxation_energy_eV": {"HSE06": 0.45, "DD-r²SCAN": 0.43, "HISS": 0.5, "r²SCAN": 0.39}, "phonon_energy_meV": {"HSE06": 38, "DD-r²SCAN": 41, "HISS": 40, "r²SCAN": 39}, "Huang_Rhys_factor": {"HSE06": 10.0, "DD-r²SCAN": 9.2, "HISS": 11.0, "r²SCAN": 8.3}}], "electron_capture": {"reaction": "Fe_i(0) + e⁻ → Fe_i(-1)", "centre": "neutral", "energy_released_eV": {"HSE06": 0.51, "DD-r²SCAN": 0.7, "HISS": 0.53, "r²SCAN": 0.59}, "barrier_rests_on_an_extended_curve_in": "HSE06, DD-r²SCAN, HISS and r²SCAN", "barrier_on_the_curves_eV": {"HSE06": 0.0, "DD-r²SCAN": 0.05, "HISS": 0.0, "r²SCAN": 0.03}, "Marcus's_barrier_eV": {"HSE06": 0.0, "DD-r²SCAN": 0.04, "HISS": 0.0, "r²SCAN": 0.03}, "emitted_light_eV": {"HSE06": 0.06, "DD-r²SCAN": 0.27, "r²SCAN": 0.21}, "absorbed_light_that_frees_the_carrier_eV": {"HSE06": 0.94, "DD-r²SCAN": 1.13, "HISS": 0.99, "r²SCAN": 0.97}, "direct_multiphonon_cross_section_at_300_K_cm²": {"HSE06": 7.7e-15, "DD-r²SCAN": 2.7e-15, "HISS": 8e-15, "r²SCAN": 3.7e-15}, "its_range_among_the_hybrids_in_decades": 0.5, "in_HSE06": {"coupling_eV_per_u½Å": 0.042, "coupling_taken_at": "Fe_i(-1)", "Sommerfeld_factor_at_300_K": 1.0, "coefficient_at_300_K_cm³_per_s": 1.5e-07, "cross_section_cm²": {"150 K": 1.1e-14, "450 K": 5.8e-15}, "its_activation_energy_near_300_K_eV": -0.02}}, "hole_capture": {"reaction": "Fe_i(-1) + h⁺ → Fe_i(0)", "centre": "attractive", "energy_released_eV": {"HSE06": 2.63, "DD-r²SCAN": 2.8, "HISS": 3.15, "r²SCAN": 2.01}, "barrier_rests_on_an_extended_curve_in": "HSE06, DD-r²SCAN, HISS and r²SCAN", "barrier_on_the_curves_eV": {"HSE06": "over 2.5", "DD-r²SCAN": "over 2.5", "HISS": "over 2.5"}, "Marcus's_barrier_eV": {"HSE06": "over 2.5", "DD-r²SCAN": "over 2.5", "HISS": "over 2.5", "r²SCAN": 1.73}, "emitted_light_eV": {"HSE06": 2.2, "DD-r²SCAN": 2.37, "HISS": 2.69, "r²SCAN": 1.63}, "its_width_at_0_K_eV": {"HSE06": 0.34, "DD-r²SCAN": 0.35, "HISS": 0.35, "r²SCAN": 0.33}, "absorbed_light_that_frees_the_carrier_eV": {"HSE06": 3.08, "DD-r²SCAN": 3.23, "HISS": 3.65, "r²SCAN": 2.4}, "doubts_on_the_cross_section": "In HSE06 the capture releases over three times its relaxation energy, where one vibration gives far too little, and other routes usually take over. An attractive centre often captures much faster through its hydrogen-like states.", "direct_multiphonon_cross_section_at_300_K_cm²": {"HSE06": "under 1e-24", "DD-r²SCAN": "under 1e-24", "HISS": "under 1e-24", "r²SCAN": "under 1e-24"}, "in_HSE06": {"coupling_eV_per_u½Å": 0.0051, "coupling_taken_at": "Fe_i(0)", "Sommerfeld_factor_at_300_K": 13.0}}, "agreement_between_methods": {"the_level_lies": {"in the gap's upper half": "HSE06, DD-r²SCAN, HISS and r²SCAN"}, "the_lower_barrier_on_the_curves_is": {"the electron's": "HSE06, DD-r²SCAN, HISS and r²SCAN"}, "the_electron's_capture_is": {"inverted": "HSE06, DD-r²SCAN, HISS and r²SCAN"}, "the_hole's_capture_is": {"inverted": "HSE06, DD-r²SCAN, HISS and r²SCAN"}, "range_of_λ_among_the_hybrids_as_percent_of_its_mean": 12}, "atoms_in_HSE06": {"orbital_that_takes_the_carrier": "By Löwdin's projections at x = 0.5 and one k-point, which can make like atoms differ, it has 55% on Fe1 (mostly d) and 9% on C1 (mostly p), and 3% on the half of the atoms that is furthest from the defect.", "bonds_and_near_distances_that_change_most_Å_from_0_to_-1": ["C1–Fe1 1.833 → 1.998", "Si5–Fe1 2.328 → 2.200", "Si4–Fe1 2.327 → 2.199", "C1–Si2 2.037 → 1.938", "C1–Si3 2.035 → 1.938", "Si6–Fe1 2.333 → 2.262"], "columns": "atom | place at x = 0, in Å from the defect's middle | move to x = 1, in Å | moments at x = 0 and 1, in μB | Bader charges likewise", "nearest_atoms": ["Fe1 | 0.00 0.00 0.00 | -0.01 -0.01 0.16 | 1.57 0.95 | 0.02 -0.34", "C1 | 0.00 0.00 -1.83 | 0.04 0.02 0.00 | 0.19 0.03 | -2.56 -2.78", "C2 | -1.62 -0.94 0.83 | -0.04 -0.02 0.00 | 0.01 -0.01 | -2.83 -2.85", "C3 | 0.00 1.88 0.83 | 0.04 0.01 -0.03 | 0.01 0.03 | -2.83 -2.79", "C4 | 1.63 -0.93 0.83 | 0.03 0.03 -0.03 | 0.01 0.03 | -2.83 -2.79", "Si1 | -1.65 -0.95 -1.12 | 0.08 0.04 0.02 | 0.03 0.00 | 2.76 2.76", "Si2 | 1.66 -0.95 -1.12 | -0.07 0.02 -0.03 | 0.03 0.00 | 2.77 2.80", "Si3 | 0.00 1.91 -1.12 | -0.01 -0.07 -0.03 | 0.03 0.00 | 2.77 2.80", "Si4 | 0.00 -1.82 1.45 | -0.03 0.02 -0.01 | 0.00 0.00 | 2.80 2.75", "Si5 | -1.58 0.91 1.45 | 0.00 -0.03 -0.01 | 0.00 0.00 | 2.80 2.75", "Si6 | 1.58 0.92 1.45 | 0.00 0.00 0.02 | 0.00 0.00 | 2.81 2.79"]}, "curves_in_HSE06": {"columns": "x | Q in u½Å | the cell's energy in eV above its own minimum, of Fe_i(0) | of Fe_i(-1). Brackets mark a point that the curve leaves out, as one charge's electrons are changing their state there or before it, and a dash one that wasn't obtained.", "points": ["-2.00 | -3.14 | 2.624 | –", "-1.54 | -2.41 | 1.427 | –", "-1.07 | -1.68 | 0.634 | –", "-0.60 | -0.94 | 0.181 | (0.975)", "0.00 | 0.00 | 0.000 | 0.362", "0.25 | 0.39 | 0.025 | 0.197", "0.50 | 0.78 | 0.093 | 0.088", "0.75 | 1.18 | 0.197 | 0.024", "1.00 | 1.57 | 0.339 | 0.000", "1.62 | 2.55 | (0.763) | 0.196", "2.07 | 3.25 | – | 0.619", "2.57 | 4.03 | – | 1.413", "3.09 | 4.84 | – | 2.615"]}, "host_crystal": {"primitive_cell_Å": ["3.0779 0.0000 0.0000", "-1.5390 2.6655 0.0000", "0.0000 0.0000 10.0772"], "supercell_matrix": [[0, 4, 0], [2, -1, -1], [-5, -2, 0]], "nearest_image_Å": 12.3, "means_over_directions_in_r²SCAN": {"optical_permittivity": 6.64, "static_permittivity": 10.0, "mean_longitudinal_optical_phonon_meV": 121}, "masses_of_one_band_and_valley_in_HSE06": {"electron": {"density_of_states": 0.35, "harmonic_mean": 0.34}, "hole": {"density_of_states": 1.6, "harmonic_mean": 0.68}}}, "run_times": ["HSE06 relaxation and search for lower electronic states in our DFT code, 3 runs (161 atoms): 28 to 52 s each on one H100.", "HSE06 in our DFT code: both charges' relaxations, the points of both curves, and the searches for lower electronic states (161 atoms): 256 s on one H100.", "HSE06 relaxation of the perfect supercell, and band edges in the primitive cell, in our DFT code (160 atoms): 12 s on one H200.", "HSE06 electron–phonon couplings with the band edges in our DFT code (161 atoms): 162 s on one H100.", "DD-r²SCAN in our DFT code: both charges' relaxations, the points of both curves, and the searches for lower electronic states (161 atoms): 422 s on one H100.", "DD-r²SCAN relaxation of the perfect supercell, and band edges in the primitive cell, in our DFT code (160 atoms): 15 s on one H200.", "HISS in our DFT code: both charges' relaxations, the points of both curves, and the searches for lower electronic states (161 atoms): 412 s on one H100.", "HISS relaxation of the perfect supercell, and band edges in the primitive cell, in our DFT code (160 atoms): 33 s on one H200.", "r²SCAN in our DFT code: both charges' relaxations, the points of both curves, and the searches for lower electronic states (161 atoms): 3,705 s on 32 vCPUs (Intel Xeon).", "r²SCAN relaxation of the perfect supercell, and band edges in the primitive cell, in our DFT code (160 atoms): 17 s on 32 vCPUs (AMD EPYC)."]}